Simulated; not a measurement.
{"formula": "CaB2N2H10", "space_group": "C2", "property": "one free layer's structure and bands, and the energy to peel it off the crystal", "method": {"name": "r²SCAN+rVV10, with HSE06 for the gap that is marked so", "program": "dft", "known_error": "In our tests its exfoliation energies lay within the wide scatter of measurements for three crystals and 35% under the one measurement for a fourth, the gaps of 11 monolayers were on average a fifth narrower than tunnelling spectra give on a substrate (which itself narrows them), and the ionisation energies of three dichalcogenides were within 0.15 eV of the usual values on a substrate, so that with the narrow gaps their affinities came out 0.4 to 0.6 eV too large, while wide-gap BN's ionisation energy was 1.5 eV too small. Those tests were all without HSE06."}, "notes": ["The layers touch through hydrogen atoms and may be held by hydrogen bonds, which hold none of the crystals in our tests.", "Here k is in the reciprocal vectors of the layer's cell.", "The layer's values leave out spin–orbit coupling.", "The shortest contact between the crystal's layers is H–H.", "The layer was relaxed with about 14 Å of vacuum between its images, keeping its symmetry, and wasn't tested for distortions or unstable vibrations. Its cell is converged to about 0.3% by its stress, with any steps made between relaxations in fixed cells.", "The space group and the ground state are the bulk crystal's, as are the sizes of the errors in the later notes, though their warnings about the method hold for the layer too.", "The remaining notes are on the crystal's structure and ground state.", "The gap in r²SCAN+rVV10 is typically 20 to 30% too narrow, by our tests."], "caution": "Some of these results are doubtful; see the notes after them.", "values": {"exfoliation_energy_meV_per_Å2": 17.5, "exfoliation_energy_meV_per_atom": 22, "layer_band_gap_eV": 4.46, "layer_gap_is_direct": false, "layer_least_direct_gap_eV": 5.03, "layer_valence_top_at": "k = (0, 0.5)", "layer_conduction_bottom_at": "Γ", "layer_band_gap_hse06_eV": 5.28, "layer_ionisation_energy_eV": 5.54, "layer_electron_affinity_eV": 1.08, "layer_magnetic_order": "none", "layer_thickness_between_outermost_nuclei_Å": 5.33, "layer_strain_when_freed_percent": {"least": -0.5, "greatest": 0.6}, "layer_spacing_in_the_crystal_Å": 6.3, "shortest_contact_between_layers_Å": 2.24}, "structure": {"free_layer": {"layer_group_in_its_standard_setting": "c211", "cell": {"a": 4.228, "b": 4.967, "gamma": 115.19}, "columns": ["element", "x", "y", "height_Å"], "atoms": [["Ca", 0.9882, 0.0, 0.0], ["B", 0.3189, 0.6807, -1.384], ["B", 0.6382, 0.3193, 1.384], ["N", 0.0632, 0.3629, -1.785], ["N", 0.7003, 0.6371, 1.785], ["H", 0.1331, 0.3031, -2.667], ["H", 0.8183, 0.3466, -1.939], ["H", 0.262, 0.8813, -1.902], ["H", 0.6167, 0.7224, -1.69], ["H", 0.3126, 0.7124, -0.147], ["H", 0.6002, 0.2877, 0.147], ["H", 0.8943, 0.2776, 1.69], ["H", 0.3806, 0.1187, 1.902], ["H", 0.4717, 0.6534, 1.939], ["H", 0.83, 0.6969, 2.667]], "relaxed_in": "r²SCAN+rVV10"}, "bulk_crystal": {"cell": {"a": 9.037, "b": 4.201, "c": 6.316, "beta": 93.45}, "sites": [["Ca", "2a", 0, 0, 0], ["B", "4c", 0.1713, 0.5087, 0.2168], ["N", "4c", 0.1679, 0.098, 0.7147], ["H", "4c", 0.0746, 0.6628, 0.3026], ["H", "4c", 0.1356, -0.0133, 0.5767], ["H", "4c", 0.1515, 0.2281, 0.2593], ["H", "4c", 0.1474, 0.5388, 0.0211], ["H", "4c", 0.1569, 0.3338, 0.6812]], "relaxed_in": "r²SCAN+rVV10", "starting_structure": "a calculated one from the Materials Project"}}, "ground_state": {"method": "r²SCAN+rVV10", "program": "dft", "energy_above_hull_meV_per_atom": 37, "magnetic_order": "none"}, "notes_on_the_results": {"notes": ["Where the edges lie is less sure than the gap, since other valleys may come close.", "In HSE06, by the DFT code, at the same positions and without spin–orbit coupling, the layer's gap is 5.28 eV, indirect by 0.71 eV. The crystal's gap in HSE06 is 5.18 eV.", "The lowest empty level lies so near the vacuum's that it may be a diffuse state, which spreads out from the layer's faces. Its depth, and so the gap and the affinity, can depend much on the functional."]}, "run_times": {"this_property": ["r²SCAN+rVV10 single point, 11 runs (15 atoms): from 6 s to 19 s (both of those: 180 k-points) on 4 vCPUs (AMD EPYC), summing to 2.4 min.", "r²SCAN+rVV10 relaxation in a fixed cell, 5 runs (15 atoms): from 9 s (36 k-points, cell with vacuum, 6 steps) to 12 s (180 k-points, 7 steps) on 16 vCPUs (AMD EPYC), summing to 53 s.", "r²SCAN+rVV10 relaxation in a fixed cell (15 atoms, 180 k-points, 7 steps): 17 s on 4 vCPUs (AMD EPYC 9R45).", "r²SCAN+rVV10 single point with band energies, 2 runs (15 atoms, 36 k-points, cell with vacuum): 7 s (bands at 18 k-points) and 13 s (bands at 58 k-points) on 16 vCPUs (AMD EPYC).", "HSE06 single point with band energies, 2 runs (15 atoms): 9 s (50 k-points, bands at 2 k-points) and 15 s (25 k-points, bands at 4 k-points, cell with vacuum) on 16 vCPUs (AMD EPYC).", "Together these used 36 vCPU-minutes."]}}